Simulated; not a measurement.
{"formula": "La5Ag3", "space_group": "P4/mmm", "property": "magnetic moments under pressure", "method": {"name": "r²SCAN, from cells of slightly less and more volume with the shape and atoms relaxed, at 0 K", "program": "dft", "known_error": "In our tests of r²SCAN on three strongly magnetic metals, the net moment's fall with pressure was within 12% of the measured one in two of them, but three times too small in YFe₂, and in 29 crystals whose d ln m/d ln V was 1 or more, another meta-GGA found no magnetic order in half, and typically differed by a factor of two in the rest."}, "notes": ["The remaining notes are on the crystal's structure and ground state.", "r²SCAN can give a metal moments that are too large, or that the real one lacks, and can choose the wrong order."], "caution": "The crystal's structure or ground state is in some doubt; see the notes after the results.", "structure": {"cell": {"a": 3.83, "c": 16.703}, "sites": [["La", "1a", 0, 0, 0], ["La", "2g", 0, 0, 0.2257], ["La", "2h", 0.5, 0.5, 0.3878], ["Ag", "1b", 0, 0, 0.5], ["Ag", "2h", 0.5, 0.5, 0.1162]], "relaxed_in": "r²SCAN", "starting_structure": "a calculated one from the Alexandria database"}, "values": {"log_moment_slope_with_log_volume": 1.09, "hydrostatic_bulk_modulus_GPa": 39.2}, "ground_state": {"method": "r²SCAN", "program": "dft", "energy_above_hull_meV_per_atom": 5, "magnetic_order": "antiferromagnetic", "kind_of_order_is_decided_in_this_method": false}, "notes_on_the_results": {"notes": ["With 2% less and more volume (steps of 0.02 in ln V), and the shape and atoms relaxed, in the same magnetic order, the pressure changes by +0.79 and −0.77 GPa, which is a bulk modulus of 39.2 GPa. Each 1% of volume changes a by 0.30% and c by 0.39%.", "The integral of the spin density's size, which is 0.39 μB per atom, changes by −2.72% when squeezed and by +1.64% when stretched, so d ln m/d ln V is 1.09.", "The remaining notes are on the crystal's structure and ground state.", "The magnetic order is undecided, since the lowest states are too close to rank with confidence."]}, "run_times": {"this_property": ["r²SCAN relaxation in a fixed cell, 5 runs (16 atoms, 196 k-points, spin-polarised): from 50 s to 83 s (both of those: 3 steps) on 16 vCPUs (AMD EPYC), summing to 5.2 min."]}}